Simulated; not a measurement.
{"property": "capture of carriers at a defect's level", "host": "α-Al₂O₃", "formula": "Al2O3", "space_group": "R-3c", "defect": "C on a site of O next to a vacancy of O", "symbol": "C_O–v_O", "level": "(+1/0)", "series": ["Capture at the levels of C_O–v_O in α-Al₂O₃", "Capture at the (+1/0) level of C_O in α-Al₂O₃, alone and with a neighbouring defect", "Capture at the (+1/0) level of v_O in α-Al₂O₃, alone and with a neighbouring defect"], "method": "Every value is calculated by DFT, and not measured, in our plane-wave PAW DFT code. Each is under its method's name: the screened hybrid HSE06; DD-r²SCAN, which is r²SCAN with a share of 1/ε∞ = 0.322 of unscreened exact exchange; the middle-range hybrid HISS; or plain r²SCAN, whose gap is too narrow. The cell has 190 sites, on r²SCAN's lattice, with one mean-value k-point and smooth cutoffs centred on 510 eV (HSE06 and HISS) and 540 eV (DD-r²SCAN and r²SCAN). Each charge's start came from a search of many sites, shapes and spins in r²SCAN and HSE06, on an earlier build. HSE06 relaxed those starts. To find two states that a downhill path joins, one charge's structure is then given the other charge and relaxed. Each method relaxed both states at those spins, and followed each along the line through the minima, with closed shells kept unpolarised. Lower electronic states were searched for at both minima's structures, and not at the other points. The points take a looser SCF tolerance than the default, which moved a test's energy by under 0.2 meV. Where the carrier leaves its orbital on the defect, the difference of the two curves is extended as a straight line. Levels have Kumagai and Oba's correction (Phys. Rev. B 89, 195205), and count from that method's own band edges. The ions beyond the cell are added, as a second vibration that a point charge displaces, to the relaxation energies, Huang–Rhys factors, light, barriers and cross-sections. Cross-sections follow Alkauskas, Yan and Van de Walle (Phys. Rev. B 90, 075202), on each method's anharmonic curves. All take HSE06's electron–phonon coupling with the bands within 26 meV of the edge, uncorrected for the cell's charge, and a point charge's Sommerfeld factor at HSE06's harmonic mean mass. That analysis is by our own code. There is no spin–orbit coupling, dispersion term, vibrational entropy or narrowing of the gap by vibrations.", "lab_check": {"result": "This kind missed most of the marks that were set before it was compared with measurements. Only its levels passed. The figures are HSE06's, mostly for Si, Ge and GaN, and no gate oxide or silicon nitride was checked.", "levels": "Passed in HSE06 and DD-r²SCAN, and missed in the other two. 55 of 57 were found, and missed by 0.13 eV on average (10% of the gap), and by up to 0.67. DD-r²SCAN's missed by 0.13, HISS's by 0.18 and r²SCAN's by 0.28. Differences within a host missed by 0.14 eV, which is 90% of their mean size, though those over 0.2 eV had the right sign in 93% of pairs. The only three in oxides (Ga₂O₃ and ZnO) were all about 0.4 eV too shallow (34 to 71% of their depth). HSE06's gaps of GaN and AlN are 8% too narrow, and the other hybrids' 5 to 16% too wide. Oxides' gaps may be further off.", "relaxation_energies": "Missed. 20 were too large by 0.17 eV on average (53% of the measured mean), as an offset and not a factor, and the other hybrids' were larger still. In GaN about 0.07 eV of that comes from how the measured ones are defined. Changes within a host were good to 28%, and those over 0.1 eV had the right sign in 96% of pairs. Ten phonon energies were 37% too low, largely as they leave out the ions beyond the cell.", "light": "Missed. All 16 energies were too low, by 0.45 eV on average (17%; DD-r²SCAN's missed by 12% and HISS's by 11%) and by up to 1.3 in ZnO, though changes over 0.2 eV within a host all had the right sign. Ten widths in GaN were within 11% on average, but their order was unreliable.", "cross_sections": "Missed badly. 30 of 44 got a value. The 16 that release under three times their relaxation energy were off by a median factor of 10, and by up to 10⁵. The other 14 were off by a median factor of about 6,000, and by up to 10¹⁰ or more, nearly all too low, as were all 7 at attractive centres.", "barriers": "Missed. The cross-sections' own had a value for only 11, which missed by 0.02 eV on average, or as much as their size. Of the 16 classical barriers on the curves, 8 were under 0.1 eV, and the rest were 0.12 to 2.3 eV. So a high barrier or a small cross-section here doesn't show that the real capture is slow."}, "known_error": "A random sample, of 69 levels of 25 defects, was repeated in HSE06 in a cell about twice as large, at one k-point. In gaps over 2 eV the levels moved by 0.3% of the gap on average, the relaxation energies by 1.5% of their mean and the barriers by 5% of theirs. In narrower gaps those were 1.3%, 7% and 27%, the last mostly in a few cases. Cross-sections typically moved under twofold, but at worst by over 10⁵ (in Ge). By the later, fuller set of those repeats, about one in nine distances between the minima, and one in seven Huang–Rhys factors, moved by 10% or more. Searching 26 crossings in all coordinates changed their barriers by about 20% of their mean, and lowered 5 by over 0.1 eV. In a small cell, VASP's HSE06 repeated 172 sums of the two relaxation energies to 0.3% of their mean in the wider gaps, and to 0.5% in the narrower. In one more it ended in another electronic state, and was 55% higher. A barrier that rests on an extended curve is rough. Searching 61 defects again, with three times the random moves, found a lower state at 7 of their 183 stable charges (4%).", "definitions": "Q is the mass-weighted distance along the straight line from the higher charge's minimum (x = 0) to the lower's (x = 1). A charge's relaxation energy is its energy at the other's structure above its own minimum. Its phonon energy is from the cell's curvature along Q about that minimum, and its Huang–Rhys factor counts the phonons in its relaxation. A barrier on the curves is the least classical energy at which the two states meet, with the carrier at its band's edge. Tunnelling or a crossing off the line can make a real activation energy far lower, and a repulsive centre's field adds to it. Marcus's is (released − λ)²/4λ, for the mean relaxation energy λ, where the two are within twofold. A capture is inverted if it releases more than the final charge's relaxation energy. Light's energies are vertical ones, between the level and that band's edge. They're given where they lie in the gap and both charges keep the carrier on the defect, and don't show that it glows. A width is at half height, for a Gaussian. It takes one vibration along the line for all those in the cell, and so is narrower than they would give wherever soft and stiff ones both take part. A cross-section is for direct capture by many phonons alone, into one final structure, and is the coefficient over √(3kT/m), with the density-of-states mass. It leaves out capture through excited or hydrogen-like states, other vibrations, Auger capture and light, so a real one can be far larger. The carrier is taken to be in its band, though many oxides trap holes by themselves. A host's atom between the sites, with an empty site beside it, has sometimes just swung aside by about 1 Å, with its bonds whole. A small v is a vacancy.", "notes_with_values_in_HSE06_unless_they_name_another_method": ["Some of these results are doubtful; see the notes after them."], "band_gap_eV": {"HSE06": 8.11, "DD-r²SCAN": 10.15, "HISS": 9.45, "r²SCAN": 7.15}, "level_above_valence_band_eV": {"HSE06": 3.98, "DD-r²SCAN": 5.21, "HISS": 4.74, "r²SCAN": 3.28}, "distance_between_the_minima_u½Å": {"HSE06": 1.49, "DD-r²SCAN": 1.51, "HISS": 1.53, "r²SCAN": 1.45}, "longest_move_of_an_atom_Å": {"HSE06": 0.14, "DD-r²SCAN": 0.15, "HISS": 0.15, "r²SCAN": 0.13}, "part_of_each_relaxation_energy_from_ions_beyond_the_cell_eV": 0.39, "states": [{"charge": 1, "net_spin_μB": 1, "structure_in_HSE06": "One C lies on a 4-fold site of O, with 4 Al at 1.90 to 2.03 Å. A 4-fold site of O is empty, 2.28 Å from the C.", "relaxation_energy_eV": {"HSE06": 1.28, "DD-r²SCAN": 1.35, "HISS": 1.36, "r²SCAN": 1.25}, "phonon_energy_meV": {"HSE06": 58, "DD-r²SCAN": 59, "HISS": 59, "r²SCAN": 58}, "Huang_Rhys_factor": {"HSE06": 19.0, "DD-r²SCAN": 20.0, "HISS": 20.0, "r²SCAN": 18.0}}, {"charge": 0, "net_spin_μB": 0, "structure_in_HSE06": "One C lies 0.35 Å from a 4-fold site of O, with 4 Al at 1.87 to 1.99 Å. A 4-fold site of O is empty, 2.19 Å from the C.", "relaxation_energy_eV": {"HSE06": 1.25, "DD-r²SCAN": 1.31, "HISS": 1.32, "r²SCAN": 1.22}, "phonon_energy_meV": {"HSE06": 57, "DD-r²SCAN": 58, "HISS": 58, "r²SCAN": 58}, "Huang_Rhys_factor": {"HSE06": 19.0, "DD-r²SCAN": 19.0, "HISS": 20.0, "r²SCAN": 18.0}}], "electron_capture": {"reaction": "C_O–v_O(+1) + e⁻ → C_O–v_O(0)", "centre": "attractive", "energy_released_eV": {"HSE06": 4.14, "DD-r²SCAN": 4.94, "HISS": 4.71, "r²SCAN": 3.87}, "barrier_on_the_curves_eV": {"DD-r²SCAN": "over 2.5", "HISS": "over 2.5"}, "Marcus's_barrier_eV": {"HSE06": 1.63, "DD-r²SCAN": 2.45, "HISS": 2.11, "r²SCAN": 1.41}, "emitted_light_eV": {"HSE06": 2.89, "DD-r²SCAN": 3.63, "HISS": 3.38, "r²SCAN": 2.65}, "its_width_at_0_K_eV": {"HSE06": 0.7, "DD-r²SCAN": 0.72, "HISS": 0.72, "r²SCAN": 0.7}, "absorbed_light_that_frees_the_carrier_eV": {"HSE06": 5.42, "DD-r²SCAN": 6.29, "HISS": 6.07, "r²SCAN": 5.12}, "doubts_on_the_cross_section": "In HSE06 the capture releases over three times its relaxation energy, where one vibration gives far too little, and other routes usually take over. An attractive centre often captures much faster through its hydrogen-like states.", "direct_multiphonon_cross_section_at_300_K_cm²": {"HSE06": "under 1e-24", "DD-r²SCAN": "under 1e-24", "HISS": "under 1e-24", "r²SCAN": "under 1e-24"}, "in_HSE06": {"coupling_eV_per_u½Å": 0.009, "coupling_taken_at": "C_O–v_O(0)", "Sommerfeld_factor_at_300_K": 10.0}}, "hole_capture": {"reaction": "C_O–v_O(0) + h⁺ → C_O–v_O(+1)", "centre": "neutral", "energy_released_eV": {"HSE06": 3.98, "DD-r²SCAN": 5.21, "HISS": 4.74, "r²SCAN": 3.28}, "barrier_on_the_curves_eV": {"DD-r²SCAN": "over 2.5"}, "Marcus's_barrier_eV": {"HSE06": 1.45, "DD-r²SCAN": "over 2.5", "HISS": 2.15, "r²SCAN": 0.85}, "emitted_light_eV": {"HSE06": 2.7, "DD-r²SCAN": 3.86, "HISS": 3.38, "r²SCAN": 2.03}, "its_width_at_0_K_eV": {"HSE06": 0.72, "DD-r²SCAN": 0.74, "HISS": 0.75, "r²SCAN": 0.72}, "absorbed_light_that_frees_the_carrier_eV": {"HSE06": 5.22, "DD-r²SCAN": 6.52, "HISS": 6.06, "r²SCAN": 4.5}, "doubts_on_the_cross_section": "In HSE06 the capture releases over three times its relaxation energy, where one vibration gives far too little, and other routes usually take over.", "direct_multiphonon_cross_section_at_300_K_cm²": {"HSE06": "under 1e-24", "DD-r²SCAN": "under 1e-24", "HISS": "under 1e-24", "r²SCAN": 3.3e-22}, "in_HSE06": {"coupling_eV_per_u½Å": 0.0067, "coupling_taken_at": "C_O–v_O(+1)", "Sommerfeld_factor_at_300_K": 1.0}}, "agreement_between_methods": {"the_level_lies": {"in the gap's lower half": "HSE06 and r²SCAN", "in the gap's upper half": "DD-r²SCAN and HISS"}, "the_lower_barrier_on_the_curves_is": {"the hole's": "HSE06, HISS and r²SCAN", "neither, within 0.05 eV or both too high": "DD-r²SCAN"}, "the_electron's_capture_is": {"inverted": "HSE06, DD-r²SCAN, HISS and r²SCAN"}, "the_hole's_capture_is": {"inverted": "HSE06, DD-r²SCAN, HISS and r²SCAN"}, "range_of_λ_among_the_hybrids_as_percent_of_its_mean": 6}, "atoms_in_HSE06": {"orbital_that_takes_the_carrier": "By Löwdin's projections at x = 0.5 and one k-point, which can make like atoms differ, it has 65% on C1 (mostly p) and 6% on Al3 (mostly p), and 0% on the half of the atoms that is furthest from the defect.", "bonds_and_near_distances_that_change_most_Å_from_+1_to_0": ["Al4–O4 1.989 → 2.125", "Al5–Al1 3.077 → 2.942", "Al3–C1 1.971 → 1.874", "Al2–O3 1.971 → 2.052", "Al7–O1 1.954 → 1.880", "Al1–Al6 3.933 → 3.860", "Al3–Al5 3.804 → 3.734", "O2–Al8 1.989 → 1.924", "Al2–C1 1.926 → 1.868"], "shortest_distances_between_a_vacancy's_neighbours_Å": ["Al–Al 2.94 → 2.90 (2.65 in the perfect crystal)", "Al–Al 3.08 → 2.94 (2.79 in the perfect crystal)", "Al–Al 3.05 → 3.06 (2.79 in the perfect crystal)", "Al–Al 3.70 → 3.64 (3.22 in the perfect crystal)", "Al–Al 3.80 → 3.73 (3.50 in the perfect crystal)", "Al–Al 3.93 → 3.86 (3.50 in the perfect crystal)"], "columns": "atom | place at x = 0, in Å from the defect's middle | move to x = 1, in Å | moments at x = 0 and 1, in μB | Bader charges likewise", "nearest_atoms": ["C1 | -0.97 -0.59 0.03 | 0.09 0.03 -0.04 | 0.60 0.00 | -2.32 -2.94", "Al1 | -0.63 0.64 1.44 | 0.04 -0.02 -0.03 | 0.04 0.00 | 2.53 2.51", "Al2 | -0.46 -2.18 -0.93 | 0.03 0.02 0.08 | 0.06 0.00 | 2.56 2.54", "Al3 | -0.53 0.57 -1.50 | -0.05 -0.03 0.01 | 0.07 0.00 | 2.52 2.51", "Al4 | -2.83 -0.78 0.83 | 0.11 0.03 -0.08 | 0.04 0.00 | 2.55 2.54", "Al5 | 1.95 -0.96 0.95 | -0.10 0.02 -0.02 | 0.01 0.00 | 2.56 2.53", "Al6 | 2.02 2.17 -1.03 | -0.04 -0.02 0.01 | 0.00 0.00 | 2.56 2.56", "O1 | 0.47 -0.77 2.17 | 0.02 -0.01 0.09 | 0.04 0.00 | -1.73 -1.76", "O2 | 1.21 -2.29 -0.04 | 0.05 -0.07 0.01 | 0.03 0.00 | -1.72 -1.75", "O3 | -1.94 -2.16 -2.24 | 0.00 0.00 0.00 | 0.00 0.00 | -1.73 -1.73", "Al7 | 1.88 -0.79 3.52 | 0.00 -0.01 0.00 | 0.00 0.00 | 2.58 2.58", "O4 | -4.33 -0.78 2.14 | 0.00 0.00 0.00 | 0.00 0.00 | -1.72 -1.72", "Al8 | 1.90 -3.60 1.29 | 0.01 0.01 0.00 | 0.00 0.00 | 2.59 2.59"]}, "curves_in_HSE06": {"columns": "x | Q in u½Å | the cell's energy in eV above its own minimum, of C_O–v_O(+1) | of C_O–v_O(0). Brackets mark a point that the curve leaves out, as one charge's electrons are changing their state there or before it, and a dash one that wasn't obtained.", "points": ["-1.71 | -2.55 | 2.601 | 6.000", "-1.26 | -1.88 | 1.401 | 4.219", "-0.82 | -1.23 | 0.600 | 2.784", "-0.40 | -0.59 | 0.140 | 1.652", "0.00 | 0.00 | 0.000 | 0.853", "0.25 | 0.37 | 0.055 | 0.483", "0.50 | 0.75 | 0.221 | 0.216", "0.75 | 1.12 | 0.498 | 0.054", "1.00 | 1.49 | 0.886 | 0.000", "1.40 | 2.10 | 1.740 | 0.142", "1.83 | 2.73 | 2.939 | 0.603", "2.25 | 3.37 | 4.455 | 1.403", "2.70 | 4.03 | 6.305 | 2.603"]}, "host_crystal": {"primitive_cell_Å": ["-4.7596 0.0000 0.0000", "2.3798 -4.1219 0.0000", "-2.3798 1.3740 4.3321"], "supercell_matrix": [[-2, -3, -1], [0, 2, -1], [3, 0, -1]], "nearest_image_Å": 12.7, "means_over_directions_in_r²SCAN": {"optical_permittivity": 3.1, "static_permittivity": 10.1, "mean_longitudinal_optical_phonon_meV": 108}, "masses_of_one_band_and_valley_in_HSE06": {"electron": {"density_of_states": 0.38, "harmonic_mean": 0.38}, "hole": {"density_of_states": 2.1, "harmonic_mean": 0.9}}}, "notes_on_the_results": {"notes_with_values_in_HSE06_unless_they_name_another_method": ["This C_O–v_O(+1) lies 0.02 eV above the lowest that was found at that charge. The level between the two charges' lowest states is at 4.00 eV from the valence band's edge.", "When the lowest C_O–v_O(+1) was given an electron, it relaxed to a state 0.38 eV above the lowest C_O–v_O(0)."]}, "run_times": ["HSE06 relaxation and search for lower electronic states in our DFT code, 4 runs (189 atoms): 18 to 22 s each on one H100.", "HSE06 in our DFT code: both charges' relaxations, the points of both curves, and the searches for lower electronic states (189 atoms): 153 s on one H100.", "HSE06 relaxation of the perfect supercell, and band edges in the primitive cell, in our DFT code (190 atoms): 22 s on one H200.", "HSE06 electron–phonon couplings with the band edges in our DFT code (189 atoms): 102 s on one H100.", "DD-r²SCAN in our DFT code: both charges' relaxations, the points of both curves, and the searches for lower electronic states (189 atoms): 241 s on one H100.", "DD-r²SCAN relaxation of the perfect supercell, and band edges in the primitive cell, in our DFT code (190 atoms): 14 s on one H200.", "HISS in our DFT code: both charges' relaxations, the points of both curves, and the searches for lower electronic states (189 atoms): 201 s on one H100.", "HISS relaxation of the perfect supercell, and band edges in the primitive cell, in our DFT code (190 atoms): 28 s on one H200.", "r²SCAN in our DFT code: both charges' relaxations, the points of both curves, and the searches for lower electronic states (189 atoms): 774 s on 32 vCPUs (Intel Xeon 6975P-C).", "r²SCAN relaxation of the perfect supercell, and band edges in the primitive cell, in our DFT code (190 atoms): 12 s on 32 vCPUs (AMD EPYC)."]}